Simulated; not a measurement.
{"formula": "CdInAsS", "space_group": "R3m", "property": "point defect", "of": {"defect": "Ni on In's site"}, "method": {"name": "HSE06 supercell at one k-point, with the atoms held where r²SCAN+rVV10 left them after a search in PBEsol, and corrected for its size", "program": "VASP 6.6.1, with our DFT code for the band gap and the permittivities, and pydefect 0.10.1 for the correction", "known_error": "Twelve levels of V to Ni in five semiconductors, none an oxide or halide, lay 0.2 eV too near the valence band on average and up to 0.75."}, "notes": ["Charges from +3 to −3 were calculated, in a supercell of 48 atoms whose images lie 11.2 Å apart. There, at one mean-value k-point, away from Γ, VASP relaxed 36 defect structures with PBEsol, and then, with r²SCAN+rVV10, the best at each charge that the defect held. A relaxation stops, often at its first step in the second functional, once it is predicted to gain under 4 meV more in the first or 8 meV in the second, and that gain is counted. One that runs out of steps may have up to 50 meV left. The size correction (after Kumagai and Oba) uses a static permittivity of 11.4 to 12.4 by axis.", "VASP then ran HSE06 on five of the defect's structures and on the perfect cell, with the atoms held. Those are the states that were stable in r²SCAN or might become so, with any other spin that lay lowest in PBEsol but that neither of the two could hold, and the hybrid hasn't tested any other charge. The valence-band top is the perfect cell's highest level, moved by r²SCAN's step from its k-point to the true top, and the gap of 0.9 eV is HSE06's by our DFT code.", "Where Ni has a partly filled d or f shell, its levels are less sure, since its structures and spins come from semilocal functionals, and a hybrid too can misplace such a shell.", "Only the nearest neighbours are listed, so longer bonds may be left out."], "caution": "Some of these results are doubtful; see the notes after them.", "values": {"host_band_gap_eV": 0.91, "stable_charges": [0, -1], "transition_levels": [{"charges": "0/-1", "above_valence_band_eV": 0.26, "below_conduction_band_eV": 0.65}]}, "structure": {"cell": {"a": 4.232, "c": 20.628}, "sites": [["Cd", "3a", 0, 0, 0], ["In", "3a", 0, 0, 0.4981], ["As", "3a", 0, 0, 0.8733], ["S", "3a", 0, 0, 0.3753]], "relaxed_in": "r²SCAN+rVV10", "starting_structure": "a calculated one, made by putting other elements into a structure from the Materials Project or the Crystallography Open Database and relaxing it with the learned potential PET-OMat"}, "ground_state": {"method": "r²SCAN+rVV10", "program": "our DFT code", "energy_above_hull_meV_per_atom": 20, "magnetic_order": "none"}, "notes_on_the_results": {"notes": ["As the Fermi level rises through the gap, the defect's charge goes from 0 to −1. (0/−1) lies 0.26 eV above the valence-band top and 0.65 eV below the conduction-band bottom. No positive state was found to be stable in the gap (though the crossing (+1/0) lies only 0.12 eV inside the valence band).", "Counting from the valence-band top, the study from r²SCAN+rVV10's energies, in the same gap, has (0/−1) at 0.44 eV.", "At a charge of −1, with two unpaired electrons and 82% of the atoms' spin on one Ni, it has 1 S at 2.23 Å and 3 As at 2.34 Å, where In had 1 S at 2.53 Å and 3 As at 2.59 Å. At a charge of 0, with three unpaired electrons and 64% of the atoms' spin on one Ni, it has 1 S at 2.21 Å and 3 As at 2.35 Å, where In had 1 S at 2.53 Å and 3 As at 2.59 Å.", "In HSE06 some of the charge is in a band at a charge of +3, so that state is left out.", "At a charge of −1, HSE06 leaves a force of 0.8 eV/Å, net of any in the perfect cell, on an atom, so that state might gain up to some tenths of an eV by relaxing.", "In r²SCAN another spin lay about as low at a charge of 0. The hybrid may not have been run with that spin, so such a charge may be more stable than it seems here.", "The remaining notes are on the crystal's structure and ground state.", "At its size, the gap in r²SCAN+rVV10 is typically 20 to 40% too narrow, by our tests, and can be under half the real one."]}, "run_times": {"this_property": ["Our DFT code, r²SCAN single point, 2 runs (4 atoms): 3 s (108 k-points) and 4 s (392 k-points) on 4 vCPUs.", "Our DFT code, r²SCAN single point with band energies, 4 runs (4 atoms, 242 k-points): from 5 s (bands at 19 k-points) to 9 s (bands at 150 k-points) on 4 vCPUs (Intel Xeon), summing to 28 s.", "Our DFT code, HSE06 single point with band energies (4 atoms, 196 k-points, bands at 1 k-point): 35 s on 16 vCPUs (AMD EPYC).", "Our DFT code, r²SCAN single point with band energies (4 atoms, 196 k-points, bands at 4 k-points): 7 s on 4 vCPUs (AMD EPYC).", "Our DFT code, r²SCAN DFPT Γ-point phonons, permittivity and Born charges with their ground state (4 atoms, 392 k-points, further k-points of its own for the field's response): 40 s on 16 vCPUs (AMD EPYC).", "pydefect, finite-size charge corrections, 44 runs: 1 to 3 s each on 4 vCPUs (AMD EPYC), summing to 92 s.", "Its runs, timed or not, include those on the perfect crystal, and the semilocal search for the defect's structures."]}}